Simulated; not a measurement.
{"formula": "Zn2SiO4", "space_group": "I-42d", "property": "Seebeck coefficient against doping and temperature", "of": {"carriers": "holes"}, "method": {"name": "Boltzmann equation at a constant relaxation time, on r²SCAN's bands with spin–orbit coupling", "program": "The DFT code and BoltzTraP2 26.3.1"}, "notes": ["BoltzTraP2 interpolated the bands from 173 k-points that symmetry leaves distinct, and misses further points near the edges by about 1 meV.", "Each mass is that of one parabolic band with as many holes and the same conductivity or Seebeck coefficient.", "The values without an axis are for grains of all orientations side by side.", "While one sign of carrier conducts, the coefficient depends on how the relaxation time changes with energy, and not on its length. The second set of values has scattering in proportion to the density of states, which in doped crystals missed measurements by more, nearly always falling short, and sometimes had the wrong sign.", "Doping only moves the Fermi level in the static crystal's bands, which is crude at 10²¹ per cm³. Phonon drag and polarons are left out, and whether the crystal can be so doped or so heated isn't calculated.", "The remaining notes are on the crystal's structure and ground state.", "The measured crystal that matches it was made under high pressure, and may be only metastable at normal pressure.", "A real form can lie above another if it is made at high pressure or temperature. DFT can also misrank two forms, as r²SCAN puts rutile above anatase, and hcp Co above bcc.", "The gap in r²SCAN is typically 20 to 30% too narrow, by our tests."], "caution": "Some of these results are doubtful; see the notes after them.", "values": {"net_doping_per_cm3": [1e+18, 1e+19, 1e+20, 1e+21], "seebeck_coefficient_microvolt_per_K": {"300 K": [804, 605, 407, 211], "600 K": [856, 658, 460, 261], "900 K": [884, 686, 488, 289]}, "seebeck_coefficient_with_scattering_by_density_of_states_microvolt_per_K": {"300 K": [769, 571, 374, 191], "600 K": [850, 652, 454, 258], "900 K": [890, 692, 494, 296]}, "seebeck_coefficient_by_axis_microvolt_per_K": {"a": {"300 K": [803, 604, 406, 209], "600 K": [848, 649, 451, 251], "900 K": [874, 675, 477, 278]}, "c": {"300 K": [807, 609, 411, 220], "600 K": [886, 687, 489, 292], "900 K": [916, 717, 519, 320]}}, "conductivity_over_relaxation_time_1e18_per_ohm_m_s": {"300 K": [0.0054, 0.054, 0.54, 5.1], "600 K": [0.0041, 0.041, 0.4, 3.9], "900 K": [0.0033, 0.033, 0.33, 3.2]}, "conductivity_over_relaxation_time_by_axis_1e18_per_ohm_m_s": {"a": {"300 K": [0.0066, 0.066, 0.65, 6.2], "600 K": [0.0047, 0.047, 0.47, 4.5], "900 K": [0.0037, 0.037, 0.37, 3.5]}, "c": {"300 K": [0.0032, 0.032, 0.32, 2.9], "600 K": [0.0027, 0.027, 0.27, 2.7], "900 K": [0.0026, 0.026, 0.26, 2.6]}}, "fermi_level_below_the_valence_band_top_eV": {"300 K": [-0.18, -0.13, -0.07, 0.0], "600 K": [-0.42, -0.3, -0.18, -0.06], "900 K": [-0.67, -0.49, -0.31, -0.13]}, "conductivity_mass_in_electron_masses": {"300 K": [5.2, 5.2, 5.2, 5.5], "600 K": [7.0, 7.0, 7.0, 7.2], "900 K": [8.5, 8.5, 8.5, 8.8]}, "seebeck_mass_in_electron_masses": {"300 K": [11, 11, 11, 11], "600 K": [8.3, 8.3, 8.3, 8.0], "900 K": [6.9, 6.9, 6.9, 6.7]}, "highest_power_factor_over_relaxation_time_1e10_W_per_m_K2_s": {"300 K": 23, "600 K": 27, "900 K": 27}, "doping_at_that_power_factor_per_cm3": {"300 K": 1e+21, "600 K": 1e+21, "900 K": 1e+21}, "seebeck_coefficient_at_that_power_factor_microvolt_per_K": {"300 K": 211, "600 K": 261, "900 K": 289}, "gap_of_these_bands_eV": 3.4}, "structure": {"cell": {"a": 7.013, "c": 6.441}, "sites": [["Zn", "8d", 0.3438, 0.25, 0.125], ["Si", "4a", 0, 0, 0], ["O", "16e", 0.0151, 0.693, 0.3921]], "relaxed_in": "r²SCAN", "starting_structure": "a measured one from the Crystallography Open Database"}, "ground_state": {"method": "r²SCAN", "program": "dft", "energy_above_hull_meV_per_atom": 16, "magnetic_order": "none"}, "notes_on_the_results": {"notes": ["The holes are so heavy that they may hop rather than move in bands, which the calculation assumes.", "The bands have a gap of 3.40 eV, against a gap of 3.40 eV without spin–orbit coupling.", "Within 0.3 eV of their top, the valence bands have maxima at a point near k = (0.43, 0, 0.31) (8 valleys, with one spin), at the zone-boundary point k = (0.5, 0, 0.5) (4 valleys, with one spin, 0.01 eV lower), at the zone-boundary point k = (0.5, 0, 0.5) (4 valleys, 0.10 eV lower), at a point near k = (0.21, 0, 0) (4 valleys, 0.13 eV lower) and further off at other points. Here k is in the reciprocal axes of the conventional cell. Valleys with a barrier of under 15 meV between them count as one. Where the coupling parts the spins, a valley that is named for a point may lie beside it.", "The highest power factor is sought among the dopings of 10¹⁷ to 10²¹ per cm³ that give the coefficient the carriers' own sign, and leave the Fermi level within 0.5 eV of the gap. At 300, 600 and 900 K it is still rising at one of those limits.", "The remaining notes are on the crystal's structure and ground state.", "The crystal lies 16 meV per atom above another structure of this formula, a measured one (COD 9007627) in space group R-3."], "on_the_method": {"known_error": "In our only tests with gaps over 1 eV in r²SCAN, on three oxides and TiCoSb, whose gaps reach 2.2 eV, it fell short of all 14 measured coefficients, typically by a third."}}, "run_times": {"this_property": ["r²SCAN+SOC single point with band energies, 3 runs (14 atoms, 4×4×4 k-mesh): from 11 s (bands at 36 k-points) to 33 s (bands at 158 k-points) on 16 vCPUs (AMD EPYC), summing to 56 s.", "BoltzTraP2, band interpolation and Boltzmann transport (14 atoms, 20 bands, 173 irreducible k-points): 9 s on 4 vCPUs (AMD EPYC).", "BoltzTraP2, band interpolation and search for valleys (14 atoms, 20 bands, 173 irreducible k-points): 3 s on 4 vCPUs (AMD EPYC).", "Together these used 16 vCPU-minutes."]}}